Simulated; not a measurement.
{"formula": "Tb2Ni12As7", "space_group": "P-6", "property": "electric field gradients and quadrupole couplings", "method": {"name": "r²SCAN", "program": "our DFT code", "known_error": "In our tests on 74 crystals, 83 quadrupole couplings of various elements lay typically 10% from the measured ones, and within 25% four times in five, though small ones can be far off."}, "notes": ["The gradients are for atoms at rest. Vzz is the tensor's principal value of largest size. A coupling is the size of eQVzz/h, for the isotope's tabulated quadrupole moment Q (Stone, IAEA, INDC(NDS)-0833, 2021). A site's number counts its element's sites in the structure's order.", "The gradient at Ni1, Ni2, Ni3 and Ni4 is less sure than the known error says. In our repeats of gradients over 0.3 × 10²¹ V/m² that passed our other checks, our DFT code's and VASP's sizes differed by over a quarter at 17 of 48 sites of Ni and 12 of 44 of Ir, against 4% of all others.", "In our tests on five metals of lanthanides with 4f in the core, each relaxed in both codes, our DFT code's and VASP's gradients at atoms other than the lanthanide and Pt differed by up to a quarter, and small ones and their asymmetries by more.", "Any hyperfine field from the 4f moments of Tb is left out.", "The remaining notes are on the crystal's structure and ground state.", "Tb is calculated as trivalent, with its 4f electrons held in the core, so their moment and levels are left out. Its PAW file is pslibrary's, regenerated with an added f projector that was set by agreement with VASP."], "caution": "Some of these results are doubtful; see the notes after them.", "values": {"sites": {"Tb1": {"Vzz_1e21_V_per_m2": null}, "Tb2": {"Vzz_1e21_V_per_m2": null}, "Ni1": {"Vzz_1e21_V_per_m2": 2.66, "asymmetry": 0.35, "isotope": "61Ni", "quadrupole_coupling_size_MHz": 10.4, "highest_NQR_line_MHz": 5.32}, "Ni2": {"Vzz_1e21_V_per_m2": 1.83, "asymmetry": 0.21, "isotope": "61Ni", "quadrupole_coupling_size_MHz": 7.18, "highest_NQR_line_MHz": 3.62}, "Ni3": {"Vzz_1e21_V_per_m2": 1.82, "asymmetry": 0.79, "isotope": "61Ni", "quadrupole_coupling_size_MHz": 7.12, "highest_NQR_line_MHz": 3.91}, "Ni4": {"Vzz_1e21_V_per_m2": 1.08, "asymmetry": 0.63, "isotope": "61Ni", "quadrupole_coupling_size_MHz": 4.23, "highest_NQR_line_MHz": 2.25}, "As1": {"Vzz_1e21_V_per_m2": 7.48, "asymmetry": 0.0, "Vzz_axis": "along c", "isotope": "75As", "quadrupole_coupling_size_MHz": 56.2, "highest_NQR_line_MHz": 28.1}, "As2": {"Vzz_1e21_V_per_m2": -5.06, "asymmetry": 0.75, "Vzz_axis": "at right angles to c", "isotope": "75As", "quadrupole_coupling_size_MHz": 38.1, "highest_NQR_line_MHz": 20.7}, "As3": {"Vzz_1e21_V_per_m2": 2.68, "asymmetry": 0.97, "isotope": "75As", "quadrupole_coupling_size_MHz": 20.1, "highest_NQR_line_MHz": 11.5}}}, "structure": {"cell": {"a": 9.288, "c": 3.813}, "sites": [["Tb", "1a", 0, 0, 0], ["Tb", "1d", "1/3", "2/3", 0.5], ["Ni", "3j", 0.103, 0.3915, 0], ["Ni", "3j", 0.3879, 0.2051, 0], ["Ni", "3k", 0.0432, 0.7592, 0.5], ["Ni", "3k", 0.5528, 0.1237, 0.5], ["As", "1e", "2/3", "1/3", 0], ["As", "3j", 0.0711, 0.6233, 0], ["As", "3k", 0.2614, 0.0355, 0.5]], "relaxed_in": "r²SCAN", "starting_structure": "a calculated one from the Materials Project"}, "ground_state": {"method": "r²SCAN", "program": "our DFT code", "energy_above_hull_meV_per_atom": 0, "magnetic_order_without_4f_moments": "none"}, "notes_on_the_results": {"notes": ["In 10²¹ V/m², Vzz comes out as −0.37 (asymmetry 0.00) at Tb1 and −2.29 (asymmetry 0.00) at Tb2. That isn't given as a value, since the 4f electrons are frozen as a round shell, which leaves out their own gradient.", "By Löwdin's projections, As1's p orbital along the axis of Vzz holds 1.28 electrons, and the two across it 1.27 each on average; As2's p orbital along the axis of Vzz holds 1.33 electrons, and the two across it 1.29 each on average; As3's p orbital along the axis of Vzz holds 1.29 electrons, and the two across it 1.33 each on average. These counts move charge from anions to cations, so they compare only between sites with like neighbours, and to about 0.03 electron. In our tests an imbalance of under 0.2 electron followed the gradient poorly.", "At Ni1, Ni2, Ni3 and Ni4, a coarser mesh of k-points may change the gradient by up to a quarter, or by 0.04 × 10²¹ V/m² where it is small.", "Where the asymmetry is near 1, Vzz's sign and axis say little."]}, "run_times": {"this_property": ["Our DFT code, r²SCAN single point with electric field gradients, 2 runs (21 atoms): 44 s (351 k-points) and 67 s (833 k-points) on 16 vCPUs (AMD EPYC).", "Our DFT code, r²SCAN single point (21 atoms, 351 k-points): 68 s on 16 vCPUs (Intel Xeon).", "Together these used 48 vCPU-minutes."]}}